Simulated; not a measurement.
{"formula": "LiTlFe2Cl8", "space_group": "C2/m", "property": "magnetic ordering temperature, exchange couplings and magnons", "method": {"name": "r²SCAN+U+rVV10 (U = 2.5 eV on Fe) fit to collinear orders' energies, with a classical Monte Carlo", "program": "The DFT code and UppASD 6.0.2", "known_error": "On oxides and fluorides with a U it was mostly too low, and came within a quarter of the measured ordering temperature for 7 of 9 in our first test but only 1 of 11 in a second, where it gave 0.1 to 2 times the measured one, and it was far too high for a ferromagnetic iodide."}, "notes": ["These values belong to the calculated collinear order, which may well not be the real one, and another order would have others.", "The couplings are from the energies of collinear orders, with the relaxed crystal held. 19 runs were made, in cells of up to 24 atoms. The k-meshes have 16 to 36 points.", "The Curie–Weiss temperature is much rougher than an ordering temperature, and can have the wrong sign where couplings compete.", "A coupling's neighbours are the number of such pairs that an atom of its first site has, on average.", "With the same couplings, quantum spins S would have mean-field and Curie–Weiss temperatures (S + 1)/S times as large as these classical ones.", "With a U the couplings and magnons may still be too strong. Classical spins order too low, which can hide that in the temperature.", "The values leave out spin–orbit coupling.", "The remaining notes are on the crystal's structure and ground state.", "In our tests on five chlorides and bromides, the gap in r²SCAN with a U was up to 1.5 eV too narrow.", "r²SCAN+U+rVV10 can choose the wrong magnetic order, or give one to a crystal that really has none."], "caution": "Some of these results are doubtful; see the notes after them.", "values": {"neel_temperature_K": 6.4, "mean_field_temperature_K": 14, "curie_weiss_temperature_K": -14, "model_keeps_the_order": null, "magnon_bandwidth_meV": null, "mean_spins_with_what_they_induce_μB": {"Fe": 5.0}, "chief_couplings": [{"pair": "Fe–Fe", "distance_Å": 4.66, "neighbours": 1, "spins": "opposed", "J_meV": -0.81}, {"pair": "Fe–Fe", "distance_Å": 5.23, "neighbours": 1, "spins": "parallel", "J_meV": 0.03}, {"pair": "Fe–Fe", "distance_Å": 5.71, "neighbours": 2, "spins": "half opposed", "J_meV": -0.16}, {"pair": "Fe–Fe", "distance_Å": 6.17, "neighbours": 4, "spins": "half opposed", "J_meV": 0.06}, {"pair": "Fe–Fe", "distance_Å": 7.15, "neighbours": 2, "spins": "opposed", "J_meV": -0.94}, {"pair": "Fe–Fe", "distance_Å": 7.23, "neighbours": 2, "spins": "half opposed", "J_meV": -0.08}, {"pair": "Fe–Fe", "distance_Å": 8.86, "neighbours": 2, "spins": "opposed", "J_meV": -0.38}]}, "structure": {"cell": {"a": 10.067, "b": 7.147, "c": 8.968, "beta": 98.89}, "sites": [["Li", "2a", 0, 0, 0], ["Tl", "2c", 0, 0, 0.5], ["Fe", "4i", 0.3955, 0, 0.2143], ["Cl", "4i", 0.2476, 0, 0.0073], ["Cl", "4i", 0.3142, 0, 0.4286], ["Cl", "8j", -0.0264, 0.2494, 0.7886]], "relaxed_in": "r²SCAN+U+rVV10 (U = 2.5 eV on Fe)", "starting_structure": "a calculated one from the Alexandria database"}, "ground_state": {"method": "r²SCAN+U+rVV10", "program": "dft", "energy_above_hull_meV_per_atom": 29, "magnetic_order": "antiferromagnetic"}, "notes_on_the_results": {"notes": ["They are fitted to E = −Σ J e·e over pairs of unit vectors, so a positive J favours parallel spins. There are 9 couplings, out to 9.0 Å, which take in those of longer bonds. Of the couplings, 2 are too small to tell from none, and taken as none. The fit has no separate term for 2 bonds within that reach, the shortest at 8.53 Å, so their couplings are either missing or taken in by others. The fit misses the energies by 0.02 meV per spin, where those energies span 3.6 meV per spin.", "All of one atom's couplings add up to: Fe +3.49 meV. In such a sum each counts as positive where it favours this order. In the model, parallel spins lie 3.6 meV per spin above this order, with the structure held.", "Cooled in UppASD, the model ends in a spiral or canted state, under 0.01 meV per spin below this order. That gain is 0.2% of the cooled state's energy. In that state the Fe–Fe pairs at 5.71 Å that are parallel in this order have a mean cosine of −0.10, and the Fe–Fe pairs at 5.71 Å that are opposed in this order have a mean cosine of +0.03. The gain is under twice what the fit misses its own energies by, so it doesn't show which state is really lower.", "In a classical Monte Carlo (UppASD) the cooled state orders at 6.4 K, against 14 K in mean field. That state isn't the collinear order that was calculated, but is nearly level with it and has no net moment either, so its temperatures are taken for the crystal's. In one direction its order has next to no stiffness, since its layers or chains are hardly coupled or since couplings cancel, and a lone layer or chain of such spins never quite orders. So the Monte Carlo's figure is only an estimate: the temperature at which the order spreads across the finite sample that was simulated, or across one of its layers. Whether and where the real crystal orders would depend on its anisotropy and on quantum fluctuations, which are left out."]}, "run_times": {"this_property": ["r²SCAN+U+rVV10 single point, 17 runs (24 atoms, spin-polarised): from 8 s to 27 s (both of those: 16 k-points) on 16 vCPUs (Intel Xeon), summing to 3.9 min.", "r²SCAN+U+rVV10 single point, 2 runs (12 atoms, 36 k-points, spin-polarised): 27 to 37 s each on 4 vCPUs (Intel Xeon).", "UppASD, classical Heisenberg Monte Carlo temperature scan with the model's ground state and spin waves (4 spins and 28 couplings per cell, supercells of some thousands of spins): 55 s on 16 vCPUs (Intel Xeon).", "Together these used 82 vCPU-minutes."]}}